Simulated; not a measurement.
{"formula": "LaPd4CuSn2", "space_group": "R-3m", "property": "orbital make-up of the electronic states", "method": {"name": "r²SCAN, with Löwdin's projections of the states", "program": "our DFT code", "known_error": "In our tests on 61 crystals, our DFT code and VASP agreed within 0.05 eV on a centre and 1 point on a share nine times in ten, but another choice of orbitals often changes a share by 10 to 60% of itself, and typically moves a centre by 0.1 eV, or by 0.3 for an early metal's d and 0.7 for a metal's p."}, "notes": ["Our DFT code projects the states on free atoms' orbitals, made orthogonal by Löwdin's method, and our own script averages over energy, so counts and shares are approximate.", "A shell's centre is the mean energy of the middle 80% of its filled states, over all its element's atoms, and its marks are the means around their 10% and 90% points. Its count includes its share of the bonds, so a formally empty shell has one too.", "Energies are from the Fermi level, and states are counted down to −12 eV, or −17 for La 5d, Sn 5s and Sn 5p. A shell may have gaps between its marks, so its centre is a mean and needn't be a level. Weight in a distant band can pull a mark far out, and the centre too.", "Densities of states are of both spins, and are converged to about 5%, except beside narrow peaks and in dips. Those at the Fermi level are averaged over about 0.1 eV, so beside a steep edge they take in its tail.", "The rest of the states lies in shells that aren't named, such as most elements' outer s, or in no orbital, as between the atoms. Most metals' empty p shells aren't projected on, so their neighbours' counts and shares take in part of that weight.", "The d shell of La is wide enough to take in part of the neighbours' states, so its weight in the filled states and at the Fermi level can be too high.", "The f shell of La is empty in the free atom, so its count is mixed in from other states, and its weight in the filled states and at the Fermi level depends much on the projection.", "These states are calculated without spin–orbit coupling, which would split Sn 5p."], "values": {"filled_shells": {"La 5d": {"electrons_per_atom": 2.0, "centre_eV": -2.07, "lower_mark_eV": -5.6, "upper_mark_eV": -0.2}, "La 4f": {"electrons_per_atom": 0.2, "centre_eV": -1.85, "lower_mark_eV": -4.2, "upper_mark_eV": -0.2}, "Pd 4d": {"electrons_per_atom": 9.4, "centre_eV": -3.31, "lower_mark_eV": -4.9, "upper_mark_eV": -1.8}, "Cu 3d": {"electrons_per_atom": 9.8, "centre_eV": -2.44, "lower_mark_eV": -4.1, "upper_mark_eV": -1.5}, "Sn 5s": {"electrons_per_atom": 1.4, "centre_eV": -8.07, "lower_mark_eV": -9.3, "upper_mark_eV": -2.4}, "Sn 5p": {"electrons_per_atom": 2.8, "centre_eV": -3.45, "lower_mark_eV": -5.7, "upper_mark_eV": -0.5}}, "states_at_the_fermi_level_per_eV_per_atom": 0.53, "mean_states_per_eV_per_atom_in_ranges_from_the_fermi_level": {"−1.5 to 0 eV": 0.54, "−0.3 to 0 eV": 0.5, "0 to 0.3 eV": 0.5, "0 to 1.5 eV": 0.45}, "shares_at_the_fermi_level_percent": {"Sn 5p": 29, "Pd 4d": 24, "La 5d": 21, "Cu 3d": 3, "Sn 5s": 3, "La 4f": 2, "the rest": 18}, "states_at_the_fermi_level_per_eV_per_atom_of_its_element": {"La 5d": 0.87, "La 4f": 0.087, "Pd 4d": 0.26, "Cu 3d": 0.14, "Sn 5s": 0.059, "Sn 5p": 0.61}}, "structure": {"cell": {"a": 4.452, "c": 26.698}, "sites": [["La", "3a", 0, 0, 0], ["Pd", "6c", 0, 0, 0.1353], ["Pd", "6c", 0, 0, 0.4035], ["Cu", "3b", 0, 0, 0.5], ["Sn", "6c", 0, 0, 0.2372]], "relaxed_in": "r²SCAN", "starting_structure": "a calculated one from the Alexandria database"}, "ground_state": {"method": "r²SCAN", "program": "our DFT code", "energy_above_hull_meV_per_atom": 63, "magnetic_order": "none"}, "notes_on_the_results": {"notes": ["Within 1.5 eV of the Fermi level the density of states, per eV and atom and averaged over about 0.1 eV, is highest (0.74) at the lower end of that range. Within 1.5 eV of the Fermi level it is lowest (0.38) at +1.15 eV."]}, "run_times": {"this_property": ["Our DFT code, r²SCAN single point with density of states (8 atoms, 9×9×9 k-mesh, 17×17×17 k-mesh for the density of states): 29 s on 16 vCPUs (AMD EPYC)."]}}